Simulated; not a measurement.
{"formula": "BaSe", "space_group": "Fm-3m", "property": "the electronic and static permittivities, Born charges and optical vibrations at Γ", "method": {"name": "the dielectric response, starting from the crystal as relaxed in HSE06+D3", "program": "our DFT code", "run_in": "HSE06+D3", "as_run": ["Our DFT code calculated the response to a field and the vibrations at Γ by perturbation theory in HSE06+D3, for the relaxed crystal."], "by_quantity": ["birefringence: HSE06+D3, of the electrons alone, at long wavelengths; in size", "refractive index: HSE06+D3, of the electrons alone, at long wavelengths"], "in_general": "Perturbation theory gives the electronic permittivity and, except in most magnets, the Born charges. Where it can't take the ground state's functional, another stands in. Harmonic vibrations give the ions' part. Against measurements, r²SCAN's electronic permittivity was typically 5% off (HSE06's 2%), at worst 31% high or 66% low, and the top frequency 3%. Across 120 crystals, r²SCAN's static permittivity was typically 4% off below 20, and 21% above. Our DFT code gives the electrons' response and force constants. A repeat uses VASP. Our own scripts take slopes where runs give only forces or Berry phases, impose symmetry and sum rules, find the modes, and apply Gonze and Lee's formulas."}, "notes": ["Our DFT code calculated the response to a field and the vibrations at Γ by perturbation theory in HSE06+D3, for the relaxed crystal."], "structure": {"cell": {"a": 6.524}, "sites": [["Ba", "4a", 0, 0, 0], ["Se", "4b", 0.5, 0.5, 0.5]], "relaxed_in": "HSE06+D3", "starting_structure": "a measured one from the Crystallography Open Database"}, "values": {"electronic_permittivity": 4.79, "static_permittivity": 11.5, "refractive_index": 2.189, "birefringence": 0, "lowest_optical_vibration_at_Γ_in_cm⁻¹": 117, "highest_vibration_at_Γ_without_the_longitudinal_shift_in_cm⁻¹": 117, "highest_vibration_at_Γ_with_the_longitudinal_shift_in_cm⁻¹": 181}, "notes_on_the_results": {"notes": ["Electronic permittivity ε∞, with the ions held: 4.79. Well below the gap and above the vibrations, the mean gives a refractive index of 2.189.", "Born charges in e, as means over directions: Ba +2.54, Se −2.54.", "Static permittivity, with the ions free and the cell held: 11.5. The ions' part comes from the vibration at 117 cm⁻¹, whose kinetic energy is 63% Se and 37% Ba.", "Optical vibrations at Γ, without the longitudinal shift, in cm⁻¹: 117* (×3). Those marked * are infrared-active. With the field that a long polar wave brings, the highest frequency in any direction is 181 cm⁻¹."]}, "run_times": {"this_calculation": ["Our DFT code, HSE06+D3 DFPT Γ-point phonons with their ground state (2 atoms, 6×6×6 k-mesh): 26 s on 16 vCPUs (Intel Xeon).", "Our DFT code, HSE06 single point (2 atoms, 4×4×4 k-mesh): 4 s on 16 vCPUs (Intel Xeon).", "Our DFT code, HSE06 DFPT permittivity and Born charges with their ground state (2 atoms, 4×4×4 k-mesh, 6×6×6 k-mesh for the field's response in a reduced basis, 3×3×3 k-mesh for the exact exchange in that response): 26 s on 16 vCPUs (Intel Xeon).", "Together these used 15 vCPU-minutes."]}}